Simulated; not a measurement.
{"formula": "Ba2In2O5", "space_group": "Ima2", "property": "point defect", "of": {"defect": "Ba on In's site", "site": ["In", "4b", 0.25, 0.5633, 0.0263]}, "method": {"name": "r²SCAN supercell at one k-point, searched from several starting structures in PBEsol, relaxed in VASP, given its energies by single points in our DFT code, corrected for its size, and set against HSE06's band edges", "program": "VASP 6.6.1 for the supercells' structures, with our DFT code for their energies, our DFT code for the band edges and the permittivity, and pydefect 0.10.1 for the correction", "known_error": "This sort of defect wasn't checked systematically, but donors' levels deeper than 0.1 eV were 0.4 eV from measured ones on average, and anion vacancies' 0.6 eV, and localised holes were up to 0.8 eV too deep; formation energies were 0.5 eV off for Schottky and Frenkel pairs, nearly all in halides, and a like calculation of neutral oxygen vacancies was 0.8 eV off. All those tests but the oxygen vacancies' had VASP's energies for the supercells, and not our DFT code's. The cells weren't relaxed again in our DFT code, which would usually change the energies only slightly. A capture's relaxation and emission peak are more sensitive to that."}, "notes": ["O₂ is taken as no richer than at 1000 K and 1 bar, and all else is at 0 K.", "Only the nearest neighbours are listed, so longer bonds may be left out.", "The remaining notes are on the crystal's structure and ground state.", "The gap of an oxide of Zn, Cd, In or tetravalent Sn in r²SCAN is often half the real one."], "caution": "The crystal's structure or ground state is in some doubt; see the notes after the results.", "values": {"host_band_gap_eV": 2.19, "stable_charges": [0, -1], "further_charges_may_be_stable": true, "transition_levels": [{"charges": "0/-1", "above_valence_band_eV": 0.93, "below_conduction_band_eV": 1.26, "kind": "hole localised at the defect"}], "formation_energy_with_fermi_level_at_valence_band_top_eV": {"+2": null, "+1": null, "0": 1.51, "-1": 2.43}, "formation_energy_with_fermi_level_in_mid_gap_eV": 1.34, "growth_for_these_energies": {"favours_the_defect": "most", "chemical_potentials_from_elements_at_0_K_eV": {"Ba": -4.58, "In": -3.11}, "in_equilibrium_with": ["O₂ gas at 1000 K and 1 bar", "solid Ba₃In₂O₆ from the Materials Project"]}, "opposite_growth": {"chemical_potentials_from_elements_at_0_K_eV": {"Ba": -2.51, "In": 0.0}, "in_equilibrium_with": ["elemental In", "solid BaIn₂O₄ from OQMD"], "adds_to_formation_energy_eV": 1.04}, "unpaired_electrons": {"0": 1, "-1": 0}, "capture_of_a_carrier": {"charge_before": 0, "captures": "electron", "zero_phonon_line_eV": 1.26, "relaxation_energy_eV": 0.94, "mean_phonon_energy_meV": null, "huang_rhys_factor": null, "classical_barrier_to_nonradiative_capture_eV": null, "emission_peak_if_radiative_eV": null, "emission_width_at_300_K_eV": null}}, "structure": {"cell": {"a": 16.709, "b": 6.135, "c": 5.983}, "sites": [["Ba", "8c", 0.1089, 0.0153, 0], ["In", "4a", 0, 0, 0.4952], ["In", "4b", 0.25, 0.5633, 0.0263], ["O", "4b", 0.25, 0.6332, 0.3687], ["O", "8c", 0.0081, 0.7459, 0.2488], ["O", "8c", 0.1371, 0.0537, 0.4742]], "relaxed_in": "r²SCAN", "starting_structure": "a calculated one from the Materials Project"}, "ground_state": {"method": "r²SCAN", "program": "our DFT code", "energy_above_hull_meV_per_atom": 1, "magnetic_order": "none"}, "notes_on_the_results": {"notes": ["Charges from +3 to −1 were calculated, in a supercell of 90 atoms whose images lie 12.6 Å apart. There, at one mean-value k-point, away from Γ, VASP relaxed a range of defect structures with PBEsol, and then, with r²SCAN, the best at each charge that the defect held. A relaxation stops, often at its first step in the second functional, once it is predicted to gain under 4 meV more in the first or 8 meV in the second, and that gain is counted. One that runs out of steps may have up to 50 meV left. The size correction (after Kumagai and Oba) uses a static permittivity of 13.0 to 16.7 by axis. Of two sites it is on the one that is lowest at a charge of −1, by 1.34 eV in PBEsol. Its other charges were started only there, and on another site its levels may differ.", "Aligned by the mean electrostatic potential, HSE06's valence-band top lies 0.57 eV below r²SCAN's, and its conduction-band bottom 0.23 eV above r²SCAN's, whose gap is 1.38 eV with the supercell's settings. Unless it is said below, a deep level stays put while those edges move, so its depth changes by that edge's shift.", "The formation energies and levels are from single points in our DFT code with r²SCAN, at the same k-point, on the structures that VASP relaxed: the perfect cell's and the defect's at charges of +2, +1, 0 and −1, and also as the trapped hole distorts it. The elements' energies are our DFT code's too, as the chemical potentials are. The structures, the spins, the orbitals that decide which states count and the relaxation that follows a capture are VASP's. So are r²SCAN's own gap and band edges above. The further structures were compared by VASP's energies too. Any other structure's energy is VASP's, plus the two codes' difference at the nearest of those charges.", "At the level (0/−1) the hole is localised on a pair of O that were 2.91 Å apart. Its energy is taken from the orbital that it empties, in the distorted cell with that orbital filled, since r²SCAN would spread it out, and moves with the valence-band top from r²SCAN to HSE06. It isn't known whether the defect can turn positive, since no starting structure put a second hole into the first one's distortion.", "At a charge of −1, it has 4 O at 2.40 to 2.75 Å, where In had 4 O at 2.04 to 2.09 Å, and lies 0.5 Å off the site, and one O atom has moved 1.2 Å away from the defect's site. At a charge of 0 the defect has the localised hole. It is shared by two O, which close from 2.91 to 2.56 Å and hold 51% and 23% of its orbital.", "At a charge of +1 it or the atoms near it can rearrange, but the best such structure that was found didn't come out stable: it has 4 O at 2.33 to 2.82 Å, where In had 4 O at 2.04 to 2.09 Å, and lies 1.0 Å off the site, and one O atom has moved 1.8 Å off its site.", "These energies put the crystal 1 meV per atom above its competing phases of other formulas, which is within the functional's error, so it is taken as level with them, which narrows the chemical potentials' range or fixes them.", "At a charge of 0 the defect can capture an electron from the conduction-band bottom, which frees 1.26 eV. The atoms then move, and give 0.94 eV to phonons, so the emission peaks at 0.31 eV. Of that relaxation, 0.33 eV is the correction for the cell's size, mostly for the ions' polarisation beyond it. The motion and its forces are only those within the cell. By the forces that set off that motion, the phonons' mean energy is 44 meV, and so the Huang–Rhys factor is 21. That makes the band 0.48 eV wide at half its height in the cold, and 0.58 eV at 300 K. The two states' parabolas cross 0.03 eV up, which is the classical barrier to capture without light. The atoms can also come to rest in another structure, as the check of that charge shows. Any error in HSE06's gap passes into these energies. One pair of parabolas doesn't describe a move with two such ends, so the phonons' energy, the Huang–Rhys factor, the width and the barrier can't be trusted. By these energies so much of what the capture frees goes to phonons that it would hardly give light, so its peak and width are only for information. In our tests in GaN, this method's emission peaks were 0.15 to 0.9 eV too low.", "Its structures include those of a second search, for the crystal's doping limits, which chooses its own starting structures and charges. As a check, the structure that traps the hole was relaxed in r²SCAN without it, at a charge of −1. It ended in another structure, 0.02 eV below the state that is counted, or 0.01 eV above it with the size correction. The values leave that gain out.", "With two or more holes, this defect may have a lower structure than the search found, since two O atoms can then bond, and not every pair was tried. So the values that this is likeliest to change aren't given, and the others are for the structures that were found.", "The remaining notes are on the crystal's structure and ground state.", "Learned potentials relaxed some other structures of this formula and put them higher, and DFT didn't calculate them, so one may still be lower."]}, "run_times": {"this_property": ["Our DFT code, r²SCAN single point, 7 runs: from 19 s (18 atoms, 32 k-points) to 2.2 min (90 atoms, 1 k-point, spin-polarised) on 4 vCPUs (Intel Xeon), summing to 6.9 min.", "Our DFT code, HSE06 single point (18 atoms, 64 k-points): 1.8 min on 16 vCPUs (AMD EPYC).", "Our DFT code, r²SCAN single point with band energies, 2 runs (18 atoms, 64 k-points): 16 s (bands at 15 k-points) and 21 s (bands at 4 k-points) on 4 vCPUs.", "Our DFT code, r²SCAN DFPT Γ-point phonons, permittivity and Born charges with their ground state (18 atoms, 72 k-points, further k-points of its own for the field's response): 2.1 min on 16 vCPUs (Intel Xeon).", "pydefect, finite-size charge corrections, 26 runs: 2 to 4 s each on 4 vCPUs (AMD EPYC), summing to 64 s.", "Its runs, timed or not, include those on the perfect crystal, and any on an element, but not those behind its hull of competing phases."]}}